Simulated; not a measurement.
{"series": "A molecule breaks one of a surface atom's bonds (the etchant: HF; the proton's relay: NH₃; the atom's end groups: (OH)₂; the atom's bonds to the solid: 2; the kind of bond: an end group's)", "what_changes": "the surface and its site", "about": "These values are gathered from the members' own records, and the series may have further members that aren't given here. A pair of members is compared in the methods that have both. The methods disagree on it if two put it in opposite orders, each by more than any stated margin, and it's otherwise too close to tell if one is within that margin. Signs are counted likewise. A percentage is null where the mean size is within the margin. Agreement between methods doesn't show that they're right.", "quantities": [{"quantity": "the adsorption energy, in eV", "methods_and_checks": ["Plane-wave PAW DFT on slabs in the DFT code, with no zero-point terms. A learned potential proposed the structures, r²SCAN+rVV10 converged them, and any other method is a single point on those. Where 17 saddles from the same search were set against experiments, mostly for small molecules on silicon and metals, r²SCAN+rVV10's energy from the gas was off by 0.38 eV on average (70% of their mean size), and too low in 16. Against seven measured activation energies of eliminations from silanes, halodisilanes and germanes in the gas, r²SCAN+rVV10 with zero-point terms was off by 0.18 eV on average (8%), and missed our mark on the changes between like reactions (0.28 eV off, or about 100% of their mean size). On those molecules ωB97M-V (7%) and CCSD(T) (5%) met our marks. The highest step of one atom's removal didn't predict the measured activation energies of eight whole etches of Si and SiO₂, and missed our mark. Three of those, all by halogens or their atoms, had a stage for which no path to a stable product was found, and the other five were off by 0.8 eV on average (about 80%). RPBE has no dispersion term, so can put a state that dispersion binds, as it does a large adsorbed molecule, far too high. The methods' agreement is therefore also counted without it. A value “on a cluster” is a hybrid's on the slab, corrected to the named method on a cluster that is cut from it, and so isn't independent of that hybrid's."], "members": [{"member": "amorphous SiO₂ with 4.1 OH per nm²; site 2; (*O)₂Si(OH)₂; bond to OH", "note": "Its own record lists a doubt. In its adsorbed complex a proton is shared or has passed to a base.", "r²SCAN+rVV10": -1.83, "CCSD(T) on a cluster": -1.55, "HSE06-D3(BJ)": -1.76, "rev-vdW-DF2": -1.81, "RPBE": -1.2, "ωB97M-V": -1.62}, {"member": "α-quartz SiO₂(0001) with 9.7 geminal silanols per nm²; site 1; (*O)₂Si(OH)₂; bond to OH", "note": "Its own record lists a doubt. Its path starts with one bond already parted, for which no saddle was located. In its adsorbed complex a proton is shared or has passed to a base.", "r²SCAN+rVV10": -1.43, "CCSD(T) on a cluster": -1.06, "HSE06-D3(BJ)": -1.32, "rev-vdW-DF2": -1.35, "RPBE": -0.71, "ωB97M-V": -1.15}], "agreement": {"margin": 0.03, "all methods but CCSD(T) on a cluster and RPBE": {"on_each_member's_sign": {"agree": 2, "disagree": 0}, "on_each_pair's_order": {"agree": 1, "disagree": 0}}, "all methods": {"on_each_member's_sign": {"agree": 2, "disagree": 0}, "on_each_pair's_order": {"agree": 1, "disagree": 0}}, "HSE06-D3(BJ) against r²SCAN+rVV10": {"on_each_member's_sign": {"agree": 2, "disagree": 0}, "on_each_pair's_order": {"agree": 1, "disagree": 0}, "mean_difference": 0.09, "mean_absolute_difference_as_percent_of_the_mean_size": 5.5, "mean_absolute_difference_in_changes_between_members_as_percent_of_their_mean_size": 10.0}, "rev-vdW-DF2 against r²SCAN+rVV10": {"on_each_member's_sign": {"agree": 2, "disagree": 0}, "on_each_pair's_order": {"agree": 1, "disagree": 0}, "mean_difference": 0.05, "mean_absolute_difference_as_percent_of_the_mean_size": 3.1, "mean_absolute_difference_in_changes_between_members_as_percent_of_their_mean_size": 15.0}, "ωB97M-V against r²SCAN+rVV10": {"on_each_member's_sign": {"agree": 2, "disagree": 0}, "on_each_pair's_order": {"agree": 1, "disagree": 0}, "mean_difference": 0.245, "mean_absolute_difference_as_percent_of_the_mean_size": 15.0, "mean_absolute_difference_in_changes_between_members_as_percent_of_their_mean_size": 17.5}, "CCSD(T) on a cluster against r²SCAN+rVV10": {"on_each_member's_sign": {"agree": 2, "disagree": 0}, "on_each_pair's_order": {"agree": 1, "disagree": 0}, "mean_difference": 0.325, "mean_absolute_difference_as_percent_of_the_mean_size": 19.9, "mean_absolute_difference_in_changes_between_members_as_percent_of_their_mean_size": 22.5}, "RPBE against r²SCAN+rVV10": {"on_each_member's_sign": {"agree": 2, "disagree": 0}, "on_each_pair's_order": {"agree": 1, "disagree": 0}, "mean_difference": 0.675, "mean_absolute_difference_as_percent_of_the_mean_size": 41.4, "mean_absolute_difference_in_changes_between_members_as_percent_of_their_mean_size": 22.5}}}, {"quantity": "the reaction energy, in eV", "methods_and_checks": ["Plane-wave PAW DFT on slabs in the DFT code, with no zero-point terms. A learned potential proposed the structures, r²SCAN+rVV10 converged them, and any other method is a single point on those. Where 17 saddles from the same search were set against experiments, mostly for small molecules on silicon and metals, r²SCAN+rVV10's energy from the gas was off by 0.38 eV on average (70% of their mean size), and too low in 16. Against seven measured activation energies of eliminations from silanes, halodisilanes and germanes in the gas, r²SCAN+rVV10 with zero-point terms was off by 0.18 eV on average (8%), and missed our mark on the changes between like reactions (0.28 eV off, or about 100% of their mean size). On those molecules ωB97M-V (7%) and CCSD(T) (5%) met our marks. The highest step of one atom's removal didn't predict the measured activation energies of eight whole etches of Si and SiO₂, and missed our mark. Three of those, all by halogens or their atoms, had a stage for which no path to a stable product was found, and the other five were off by 0.8 eV on average (about 80%). RPBE has no dispersion term, so can put a state that dispersion binds, as it does a large adsorbed molecule, far too high. The methods' agreement is therefore also counted without it. A value “on a cluster” is a hybrid's on the slab, corrected to the named method on a cluster that is cut from it, and so isn't independent of that hybrid's."], "members": [{"member": "amorphous SiO₂ with 4.1 OH per nm²; site 2; (*O)₂Si(OH)₂; bond to OH", "note": "Its own record lists a doubt. In its adsorbed complex a proton is shared or has passed to a base. It's to the lowest product found. The path's own is -0.26 eV in r²SCAN+rVV10.", "r²SCAN+rVV10": -0.31, "CCSD(T) on a cluster": -0.3, "HSE06-D3(BJ)": -0.27, "rev-vdW-DF2": -0.27, "RPBE": -0.41, "ωB97M-V": -0.29}, {"member": "α-quartz SiO₂(0001) with 9.7 geminal silanols per nm²; site 1; (*O)₂Si(OH)₂; bond to OH", "note": "Its own record lists a doubt. In its adsorbed complex a proton is shared or has passed to a base.", "r²SCAN+rVV10": -0.12, "CCSD(T) on a cluster": -0.1, "HSE06-D3(BJ)": -0.07, "rev-vdW-DF2": -0.07, "RPBE": -0.2, "ωB97M-V": -0.09}], "agreement": {"margin": 0.03, "all methods but CCSD(T) on a cluster and RPBE": {"on_each_member's_sign": {"agree": 2, "disagree": 0}, "on_each_pair's_order": {"agree": 1, "disagree": 0}}, "all methods": {"on_each_member's_sign": {"agree": 2, "disagree": 0}, "on_each_pair's_order": {"agree": 1, "disagree": 0}}, "HSE06-D3(BJ) against r²SCAN+rVV10": {"on_each_member's_sign": {"agree": 2, "disagree": 0}, "on_each_pair's_order": {"agree": 1, "disagree": 0}, "mean_difference": 0.045, "mean_absolute_difference_as_percent_of_the_mean_size": 20.9, "mean_absolute_difference_in_changes_between_members_as_percent_of_their_mean_size": 5.3}, "rev-vdW-DF2 against r²SCAN+rVV10": {"on_each_member's_sign": {"agree": 2, "disagree": 0}, "on_each_pair's_order": {"agree": 1, "disagree": 0}, "mean_difference": 0.045, "mean_absolute_difference_as_percent_of_the_mean_size": 20.9, "mean_absolute_difference_in_changes_between_members_as_percent_of_their_mean_size": 5.3}, "ωB97M-V against r²SCAN+rVV10": {"on_each_member's_sign": {"agree": 2, "disagree": 0}, "on_each_pair's_order": {"agree": 1, "disagree": 0}, "mean_difference": 0.025, "mean_absolute_difference_as_percent_of_the_mean_size": 11.6, "mean_absolute_difference_in_changes_between_members_as_percent_of_their_mean_size": 5.3}, "CCSD(T) on a cluster against r²SCAN+rVV10": {"on_each_member's_sign": {"agree": 2, "disagree": 0}, "on_each_pair's_order": {"agree": 1, "disagree": 0}, "mean_difference": 0.015, "mean_absolute_difference_as_percent_of_the_mean_size": 7.0, "mean_absolute_difference_in_changes_between_members_as_percent_of_their_mean_size": 5.3}, "RPBE against r²SCAN+rVV10": {"on_each_member's_sign": {"agree": 2, "disagree": 0}, "on_each_pair's_order": {"agree": 1, "disagree": 0}, "mean_difference": -0.09, "mean_absolute_difference_as_percent_of_the_mean_size": 41.9, "mean_absolute_difference_in_changes_between_members_as_percent_of_their_mean_size": 10.5}}}]}